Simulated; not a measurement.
{"formula": "W2Mn5AlB2", "space_group": "P4/mbm", "property": "orbital make-up of the electronic states", "method": {"name": "r²SCAN, with Löwdin's projections of the states", "program": "our DFT code", "known_error": "In our tests on 61 crystals, our DFT code and VASP agreed within 0.05 eV on a centre and 1 point on a share nine times in ten, but another choice of orbitals often changes a share by 10 to 60% of itself, and typically moves a centre by 0.1 eV, or by 0.3 for an early metal's d and 0.7 for a metal's p."}, "notes": ["Our DFT code projects the states on free atoms' orbitals, made orthogonal by Löwdin's method, and our own script averages over energy, so counts and shares are approximate.", "A shell's centre is the mean energy of the middle 80% of its filled states, over all its element's atoms, and its marks are the means around their 10% and 90% points. Its count includes its share of the bonds, so a formally empty shell has one too.", "Energies are from the Fermi level, and states are counted down to −12 eV, or −17 for W 5d, Al 3p and B 2p. A shell may have gaps between its marks, so its centre is a mean and needn't be a level. Weight in a distant band can pull a mark far out, and the centre too.", "Densities of states are of both spins, and are converged to about 5%, except beside narrow peaks and in dips. Those at the Fermi level are averaged over about 0.1 eV, so beside a steep edge they take in its tail.", "The rest of the states lies in shells that aren't named, such as most elements' outer s, or in no orbital, as between the atoms. Most metals' empty p shells aren't projected on, so their neighbours' counts and shares take in part of that weight.", "These states are calculated without spin–orbit coupling, which would split W 5d.", "The remaining notes are on the crystal's structure and ground state.", "r²SCAN can give a metal moments that are too large, or that the real one lacks, and can choose the wrong order."], "structure": {"cell": {"a": 8.458, "c": 3.142}, "sites": [["W", "4g", 0.1743, 0.6743, 0], ["Mn", "2c", 0, 0.5, 0.5], ["Mn", "8j", 0.0686, 0.2187, 0.5], ["Al", "2a", 0, 0, 0], ["B", "4g", 0.3794, 0.8794, 0]], "relaxed_in": "r²SCAN", "starting_structure": "a calculated one from the Alexandria database"}, "values": {"filled_shells": {"W 5d": {"electrons_per_atom": 4.9, "centre_eV": -3.24, "lower_mark_eV": -6.1, "upper_mark_eV": -1.0}, "Mn 3d": {"electrons_per_atom": 5.8, "centre_eV": -2.61, "lower_mark_eV": -5.1, "upper_mark_eV": -0.8}, "Al 3p": {"electrons_per_atom": 2.5, "centre_eV": -3.92, "lower_mark_eV": -7.3, "upper_mark_eV": -1.6}, "B 2p": {"electrons_per_atom": 2.7, "centre_eV": -4.46, "lower_mark_eV": -6.9, "upper_mark_eV": -1.9}}, "states_at_the_fermi_level_per_eV_per_atom": 0.53, "mean_states_per_eV_per_atom_in_ranges_from_the_fermi_level": {"−1.5 to 0 eV": 0.67, "−0.3 to 0 eV": 0.48, "0 to 0.3 eV": 0.6, "0 to 1.5 eV": 0.8}, "shares_at_the_fermi_level_percent": {"Mn 3d": 66, "W 5d": 19, "B 2p": 4, "Al 3p": 3, "the rest": 8}, "states_at_the_fermi_level_per_eV_per_atom_of_its_element": {"W 5d": 0.52, "Mn 3d": 0.7, "Al 3p": 0.14, "B 2p": 0.11}}, "ground_state": {"method": "r²SCAN", "program": "our DFT code", "energy_above_hull_meV_per_atom": 133, "magnetic_order": "ferrimagnetic"}, "notes_on_the_results": {"notes": ["Within 1.5 eV of the Fermi level the density of states, per eV and atom and averaged over about 0.1 eV, is highest (1.09) at the lower end of that range. Within 1.5 eV of the Fermi level it is lowest (0.40) at −0.55 eV."]}, "run_times": {"this_property": ["Our DFT code, r²SCAN single point with density of states (20 atoms, 275 k-points, 1,344-point k-mesh for the density of states, spin-polarised): 2.8 min on 16 vCPUs (Intel Xeon)."]}}